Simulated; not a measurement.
{"formula": "SrBiAuTe3", "space_group": "P2_1/m", "property": "spin–orbit splittings at the band edges", "method": {"name": "r²SCAN with spin–orbit coupling", "program": "dft", "known_error": "In our tests on 11 semiconductors with no atom heavier than tellurium, r²SCAN's split-off energies were typically 5% under the measured ones (in Carrier and Wei, arXiv:cond-mat/0403409), while its gaps are usually too narrow, and its spin splittings have had only one test against measurement (Sakano et al., arXiv:1205.3005)."}, "notes": ["The bands, and so the gap, were made self-consistent with spin–orbit coupling, with no atom moved.", "The crystal has an inversion, which with time reversal keeps every level twofold, so no band's spins are split.", "Coordinates of k are in the reciprocal axes of the conventional cell.", "The remaining notes are on the crystal's structure and ground state.", "The ground state's two gaps alone don't show whether spin–orbit coupling has inverted the bands.", "Without spin–orbit coupling, the gap in r²SCAN+rVV10 of a compound of Pb, Bi or Po can be far wider than the real one, as it is in PbTe and Bi₂Te₃.", "With spin–orbit coupling a gap in r²SCAN+rVV10 is usually too narrow, unless the bands are inverted, so it needn't be nearer the real one than the gap without."], "caution": "Some of these results are doubtful; see the notes after them.", "values": {"r²SCAN_gap_without_the_coupling_eV": 0.78, "r²SCAN_gap_with_the_coupling_eV": 0.07, "valence_top_at": "near k = (0, 0, 0.33)", "conduction_bottom_at": "zone-boundary point k = (0.5, 0, −0.5)", "valence_spin_splitting_meV": 0, "valence_spin_splitting_coefficient_α_eV_Å": 0, "conduction_spin_splitting_meV": 0, "conduction_spin_splitting_coefficient_α_eV_Å": 0}, "structure": {"cell": {"a": 8.918, "b": 4.442, "c": 9.868, "beta": 100.74}, "sites": [["Sr", "2e", 0.1698, 0.25, 0.2656], ["Bi", "2e", 0.6646, 0.25, 0.1517], ["Au", "2e", 0.0693, 0.25, 0.5791], ["Te", "2e", 0.0993, 0.25, 0.8761], ["Te", "2e", 0.5815, 0.25, 0.8338], ["Te", "2e", 0.7414, 0.25, 0.476]], "relaxed_in": "r²SCAN+rVV10", "starting_structure": "a calculated one from the Alexandria database"}, "ground_state": {"method": "r²SCAN+rVV10", "program": "dft", "energy_above_hull_meV_per_atom": 73, "magnetic_order": "none"}, "notes_on_the_results": {"notes": ["In so narrow a gap the coupling may have inverted the bands, which this calculation doesn't check.", "Without the coupling, neither edge is a threefold level that lies clear of the other bands, so no split-off energy is given."]}, "run_times": {"this_property": ["r²SCAN single point, 2 runs (12 atoms): 13 s (30 k-points) and 25 s (100 k-points) on 4 vCPUs (AMD EPYC).", "r²SCAN single point with band energies, 3 runs (12 atoms, 72 k-points): from 11 s (bands at 22 k-points) to 27 s (bands at 125 k-points) on 16 vCPUs (AMD EPYC), summing to 50 s.", "r²SCAN+SOC single point with band energies (12 atoms, 36 k-points, with a search for the band edges over many further k-points): 23 s on 16 vCPUs (AMD EPYC).", "Together these used 22 vCPU-minutes."]}}